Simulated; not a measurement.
{"formula": "Ru6PdP4", "space_group": "P-6m2", "property": "band gap", "method": {"name": "HSE06, without phonons or spin–orbit coupling", "program": "dft", "known_error": "In our tests HSE06 closed several narrow gaps, of up to 0.3 eV, and an optical one of 0.75 eV. A zero can also be false where the real crystal has a lower symmetry."}, "structure": {"cell": {"a": 7, "c": 3.483}, "sites": [["Ru", "3j", 0.5376, 0.4624, 0], ["Ru", "3k", 0.1933, 0.8067, 0.5], ["Pd", "1a", 0, 0, 0], ["P", "1c", "1/3", "2/3", 0], ["P", "3k", 0.8165, 0.1835, 0.5]], "relaxed_in": "r²SCAN", "starting_structure": "a calculated one from the Alexandria database"}, "values": {"band_gap_eV": 0.0}, "ground_state": {"method": "r²SCAN", "program": "dft", "energy_above_hull_meV_per_atom": 91, "band_gap_eV": 0.0, "magnetic_order": "none"}, "run_times": {"this_property": ["HSE06 single point with band energies (11 atoms, 128 k-points, bands at 10 k-points): 56 s on 16 vCPUs (AMD EPYC)."]}}